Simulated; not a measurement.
{"formula": "ZrH2", "space_group": "I4/mmm", "property": "electron–phonon coupling and superconductivity", "method": {"name": "Harmonic phonons and their coupling to the electrons by linear response in r²SCAN, without spin–orbit coupling, and then the isotropic Eliashberg equations, with an assumed μ* of 0.13, the conventional value (arXiv:cond-mat/9604124), which we take at the phonons' root mean square energy", "program": "dft", "known_error": "In our tests on 39 superconductors it gave 0.3 to 5.5 times the measured transition temperature, and typically 1.3 times, on 20 its λ was typically 1.5 times the value inferred from experiment, and a few metals that hardly superconduct, or don't, got transitions of up to 12 K."}, "notes": ["The mesh of phonons stands for a supercell 13 Å wide. The electrons' smearing of 0.4 eV, with which the phonons were calculated, can hide a weak charge-density wave. For the sums over the Fermi surface, the phonons and their coupling were interpolated onto a much denser mesh.", "A transition temperature of zero means that none was found down to 0.1 K."], "structure": {"cell": {"a": 3.521, "c": 4.433}, "sites": [["Zr", "2a", 0, 0, 0], ["H", "4d", 0, 0.5, 0.25]], "relaxed_in": "r²SCAN", "starting_structure": "a measured one, of the deuterated compound, from the Crystallography Open Database"}, "values": {"electron_phonon_coupling_lambda": 0.22, "lambda_by_the_element_that_moves": {"Zr": 0.18, "H": 0.04}, "three_lowest_branches_share_of_lambda_percent": 84, "most_strongly_coupled_share_of_the_zone_that_gives_half_of_lambda_percent": 16, "superconducting_temperature_K": 0.0, "superconducting_temperature_at_other_mu_star_K": {"0.10": 0, "0.16": 0}, "superconducting_temperature_anisotropic_K": 0.0, "sommerfeld_coefficient_with_phonon_enhancement_mJ_per_K2_per_mol_of_formula_units": 1.5, "states_of_both_spins_at_fermi_level_per_eV_per_atom": 0.18, "plasma_energy_eV": 3.7, "root_mean_square_fermi_speed_1e6_m_per_s": 0.53, "coupling_weighted_logarithmic_mean_phonon_energy_meV": 19, "coupling_weighted_root_mean_square_phonon_energy_meV": 58, "lambda_times_mean_square_phonon_energy_meV2": 740, "phonon_energy_below_which_half_of_lambda_lies_meV": 16, "highest_phonon_energy_meV": 170}, "ground_state": {"method": "r²SCAN", "program": "dft", "energy_above_hull_meV_per_atom": 0, "magnetic_order": "none"}, "notes_on_the_results": {"notes": ["With an eighth of the points on the mesh for the Fermi surface, λ comes out 1% higher. The full mesh's density of states is within 3% of the converged one. The phonons' own mesh wasn't refined."]}, "run_times": {"this_property": ["r²SCAN single point (3 atoms, 7×7×7 k-mesh): 3 s on 4 vCPUs (Intel Xeon).", "r²SCAN relaxation (3 atoms, 11×11×11 k-mesh, 5 steps): 7 s on 4 vCPUs (Intel Xeon).", "r²SCAN relaxation (3 atoms, 20×20×20 k-mesh, 5 steps): 6 s on 16 vCPUs (Intel Xeon).", "r²SCAN DFPT electron–phonon coupling with its ground state, Boltzmann resistivity and Eliashberg equations (3 atoms, 12×12×12 k-mesh, 4×4×4 q-mesh, 30×30×30 fine k- and q-mesh): 4.4 min on 16 vCPUs (Intel Xeon).", "Together these used 73 vCPU-minutes."]}}